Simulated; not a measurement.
{"formula": "Sc3SeS2", "space_group": "Immm", "property": "electric field gradients and quadrupole couplings", "method": {"name": "r²SCAN", "program": "dft", "known_error": "In our tests on 74 crystals, 83 quadrupole couplings of various elements lay typically 10% from the measured ones, and within 25% four times in five, though small ones can be far off."}, "notes": ["The gradients are for atoms at rest. Vzz is the tensor's principal value of largest size. A coupling is the size of eQVzz/h, for the isotope's tabulated quadrupole moment Q (Stone, IAEA, INDC(NDS)-0833, 2021). A site's number counts its element's sites in the structure's order."], "caution": "Some of these results are doubtful; see the notes after them.", "structure": {"cell": {"a": 3.742, "b": 5.292, "c": 11.253}, "sites": [["Sc", "2a", 0, 0, 0], ["Sc", "4i", 0, 0, 0.3193], ["Se", "2d", 0.5, 0, 0.5], ["S", "4j", 0.5, 0, 0.1632]], "relaxed_in": "r²SCAN", "starting_structure": "a calculated one from the Alexandria database"}, "values": {"sites": {"Sc1": {"Vzz_1e21_V_per_m2": -0.13, "asymmetry": 0.14, "Vzz_axis": "along b (towards a neighbouring Se)", "isotope": "45Sc", "quadrupole_coupling_size_MHz": 0.673, "highest_NQR_line_MHz": 0.144}, "Sc2": {"Vzz_1e21_V_per_m2": -0.13, "asymmetry": 0.05, "Vzz_axis": "along a", "isotope": "45Sc", "quadrupole_coupling_size_MHz": 0.676, "highest_NQR_line_MHz": 0.145}, "Se": {"Vzz_1e21_V_per_m2": -3.33, "asymmetry": 0.82}, "S": {"Vzz_1e21_V_per_m2": 0.68, "asymmetry": 0.42, "isotope": "33S", "quadrupole_coupling_size_MHz": 1.15, "highest_NQR_line_MHz": 0.589}}}, "ground_state": {"method": "r²SCAN", "program": "dft", "energy_above_hull_meV_per_atom": 53, "magnetic_order": "none"}, "notes_on_the_results": {"notes": ["At Sc1, a coarser mesh of k-points changes the gradient by 18%.", "At Sc2, a coarser mesh of k-points changes the gradient by 8%.", "At Se and S, a coarser mesh of k-points may change the gradient by up to a quarter, or by 0.04 × 10²¹ V/m² where it is small.", "Where the asymmetry is near 1, Vzz's sign and axis say little."]}, "run_times": {"this_property": ["r²SCAN single point with electric field gradients (6 atoms, 3,888 k-points): 11 s on 16 vCPUs (AMD EPYC).", "r²SCAN single point with electric field gradients (6 atoms, 1,728 k-points): 22 s on 4 vCPUs (AMD EPYC).", "Together these used 4.4 vCPU-minutes."]}}